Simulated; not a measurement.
{"formula": "Ca2MnRh4As3", "space_group": "P-4m2", "property": "plasma frequency and Fermi velocity", "method": {"name": "r²SCAN", "program": "The DFT code and BoltzTraP2 26.3.1", "known_error": "In our tests on 28 metals, its plasma frequencies missed the measured ones by 13% in the median and were mostly too high, most of all in the magnets Fe and FeSn, at 1.7 and 2.6 times the measured."}, "notes": ["BoltzTraP2 interpolated the bands from 1066 irreducible k-points. The sums over the Fermi surface are at 300 K, without spin–orbit coupling. The plasma frequency is Drude's, unscreened. All electrons are taken to have one mean free path λ, which isn't calculated. Correlations that make electrons heavier are left out.", "These are the figures of the magnetic order that is given, and can change much with that order.", "The remaining notes are on the crystal's structure and ground state.", "r²SCAN can give a metal moments that are too large, or that the real one lacks, and can choose the wrong order."], "values": {"plasma_frequency_eV": 2.31, "rms_fermi_velocity_1e5_m_per_s": 2.88, "resistivity_times_mean_free_path_1e-16_ohm_m2": 29.5, "lowest_plasma_frequency_eV": 1.41, "highest_plasma_frequency_eV": 2.65, "resistivity_times_mean_free_path_along_best_axis_1e-16_ohm_m2": 22.6, "resistivity_times_mean_free_path_along_worst_axis_1e-16_ohm_m2": 76.7}, "structure": {"cell": {"a": 4.133, "c": 10.304}, "sites": [["Ca", "2g", 0, 0.5, 0.2504], ["Mn", "1a", 0, 0, 0], ["Rh", "1c", 0.5, 0.5, 0.5], ["Rh", "1d", 0, 0, 0.5], ["Rh", "2g", 0, 0.5, 0.8669], ["As", "1b", 0.5, 0.5, 0], ["As", "2g", 0, 0.5, 0.6353]], "relaxed_in": "r²SCAN", "starting_structure": "a calculated one from the Alexandria database"}, "ground_state": {"method": "r²SCAN", "program": "dft", "energy_above_hull_meV_per_atom": 24, "magnetic_order": "antiferromagnetic"}, "notes_on_the_results": {"notes": ["The plasma frequency is 2.65 eV in the ab plane and 1.41 along c, with a root mean square of 2.31. On their own k-mesh, these sums have 0.43 states per eV and atom at the Fermi level.", "The resistivity times λ is 22.6 × 10⁻¹⁶ Ω m² in the ab plane and 76.7 along c, with a harmonic mean of 29.5."]}, "run_times": {"this_property": ["r²SCAN single point with band energies, 11 runs (20 atoms, 243 k-points, spin-polarised): from 56 s (bands at 30 k-points) to 4.9 min (bands at 320 k-points) on 16 vCPUs (AMD EPYC), summing to 39 min.", "BoltzTraP2, band interpolation and Boltzmann transport, 5 runs (20 atoms, 16 bands): from 4 s (30 irreducible k-points) to 17 s (1,066 irreducible k-points) on 4 vCPUs (AMD EPYC), summing to 33 s.", "Together these used 10 vCPU-hours."]}}